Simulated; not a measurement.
{"formula": "BSb", "space_group": "F-43m", "property": "an insulator's gap by self-consistent GW, with excitons in the screening", "method": {"name": "QSGW with the vertex, starting from the crystal as relaxed in r²SCAN", "program": "VASP 6.6.1; our DFT code", "as_run": ["QSGW with the vertex, by VASP on top of our DFT code's G₀W₀, on the structure that r²SCAN relaxed in our DFT code, without spin–orbit coupling or phonons. Starting from HSE06, the levels and orbitals are iterated in both G and the screening, first plainly and then with the attraction between electrons and holes in the screening."], "by_quantity": ["band gap, least direct gap: QSGW with the vertex"], "in_general": "Quasiparticle self-consistent GW, with a vertex that adds the attraction between electrons and holes to its screening, and so removes most of plain QSGW's excess. A like method missed measured gaps by 0.3 eV on average over 101 crystals (Großmann and colleagues, 2025). Spin–orbit coupling and phonons, which both narrow gaps, are left out. Our DFT code calculates the first step and VASP the further cycles. Our own scripts extrapolate the first step in plane waves and k-points, add the cycles' change, corrected for their coarse mesh, and interpolate onto denser bands."}, "notes": ["QSGW with the vertex, by VASP on top of our DFT code's G₀W₀, on the structure that r²SCAN relaxed in our DFT code, without spin–orbit coupling or phonons. Starting from HSE06, the levels and orbitals are iterated in both G and the screening, first plainly and then with the attraction between electrons and holes in the screening.", "The attraction between electrons and holes makes the electrons screen more strongly, and that is what narrows the gap."], "structure": {"cell": {"a": 5.248}, "sites": [["B", "4a", 0, 0, 0], ["Sb", "4c", 0.25, 0.25, 0.25]], "relaxed_in": "r²SCAN", "starting_structure": "a calculated one from the Materials Project"}, "values": {"band_gap_by_QSGW_with_the_vertex_in_eV": 1.38, "least_direct_gap_by_QSGW_with_the_vertex_in_eV": 3.35}, "notes_on_the_results": {"notes": ["Band gap by QSGW with the vertex: 1.38 eV, indirect, from Γ to X. The least direct gap is 3.35 eV, at Γ.", "Between the two edge states HSE06 gives a gap of 1.24 eV, one step of GW from it gives 1.43, QSGW gives 1.42 and QSGW with the vertex gives 1.38.", "Spin–orbit coupling narrows r²SCAN's gap by 0.09 eV, which isn't included."], "on_the_method": {"caveats": ["The vertex's step is from 27 k-points, with 4 filled bands and 50 empty ones. The numerical error is about ±0.09 eV, its largest part from the first step's extrapolations."], "uncertainty_of_the_calculation": {"band gap": "0.09 eV"}}}, "run_times": {"this_calculation": ["Our DFT code, G₀W₀@HSE06 quasiparticle energies with their ground state, 2 runs (2 atoms, 91 bands, 100 eV screening cutoff): 21 s (128 k-points) and 95 s (8×8×8 k-mesh) on 4 vCPUs (Intel Xeon).", "Our DFT code, G₀W₀@r²SCAN quasiparticle energies with their ground state, 4 runs (2 atoms, 16 k-points): from 6 s (91 bands, 100 eV screening cutoff) to 69 s (1,218 bands, 600 eV screening cutoff) on 4 vCPUs (Intel Xeon), summing to 1.9 min.", "Our DFT code, r²SCAN single point with band energies, 3 runs (2 atoms, 9×9×9 k-mesh): from 4 s (bands at 3 k-points) to 14 s (bands at 25 k-points) on 4 vCPUs, summing to 31 s.", "Our DFT code, r²SCAN+SOC single point with band energies (2 atoms, 432 k-points, with a search for the band edges over many further k-points): 21 s on 4 vCPUs (Intel Xeon)."]}}